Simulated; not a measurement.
{"formula": "ZrW2O8", "space_group": "P2_13", "property": "vacancy", "of": {"defect": "W vacancy", "site": ["W", "4a", 0.5914, 0.5914, 0.5914], "charge": 0}, "method": {"name": "r²SCAN supercell, relaxed in a fixed cell", "program": "dft", "known_error": "In 25 pure metals the vacancy's energy was 0.3 eV from the measured one on average and up to 1.1 eV off, and five vacancies other than O's in compounds with a gap were 0.2 to 1.1 eV too low; no alloy or metallic compound was checked, and of magnetic compounds only two oxides, whose O vacancies were 0.3 and 0.9 eV too high."}, "notes": ["It is in a supercell of 88 atoms that repeats every 13.0 Å.", "In the compound the chemical potential of W is at most its element's, and wherever it is lower, the vacancy costs less by as much.", "Only the neutral defect was calculated, though in a crystal with a gap a charged one may cost less.", "An element's sites are numbered in the order in which the structure lists them.", "The values leave out spin–orbit coupling.", "The remaining notes are on the crystal's structure and ground state.", "In a wide-gap oxide of Ti, V, Nb, Ta, Mo or W, the gap in r²SCAN is typically 0 to 15% below the measured edge of absorption, by our tests."], "caution": "The crystal's structure or ground state is in some doubt; see the notes after the results.", "values": {"formation_energy_with_its_atom_put_in_its_element_eV": 12.89, "element_as": "bcc W (space group Im-3m)", "change_of_net_moment_muB": 0.0}, "structure": {"cell": {"a": 9.21}, "sites": [["Zr", "4a", 0.2516, 0.2516, 0.2516], ["W", "4a", 0.5914, 0.5914, 0.5914], ["W", "4a", 0.8497, 0.8497, 0.8497], ["O", "4a", 0.484, 0.484, 0.484], ["O", "4a", 0.7409, 0.7409, 0.7409], ["O", "12b", 0.036, 0.8064, 0.8166], ["O", "12b", 0.0442, 0.3036, 0.188]], "relaxed_in": "r²SCAN", "starting_structure": "a measured one from the Crystallography Open Database"}, "ground_state": {"method": "r²SCAN", "program": "dft", "energy_above_hull_meV_per_atom": 47, "magnetic_order": "none"}, "notes_on_the_results": {"notes": ["Of the sites that DFT relaxed, the cheapest is W1. With no atom moved, it would take 23.75 eV in a run without spin, and perhaps far less with spin.", "Relaxing moves the nearest atoms: 4 O by 0.13 to 0.96 Å inwards. That counts only the distance from the site, and the whole move is up to 2.09 Å. The distances that shorten by 0.4 Å or more, to under 3.6 Å, are 2 O–O from 2.72 to 1.40 Å, 1 O–O from 3.08 to 1.42 Å, 1 O–Zr from 4.09 to 3.05 Å, 1 O–Zr from 4.98 to 3.18 Å, 1 O–O from 2.72 to 2.28 Å, 1 O–O from 3.08 to 2.28 Å and 5 more, which may include new bonds.", "The crystal's gap in r²SCAN is 4.16 eV, and the vacancy leaves 4.0 electrons in it, about 1.1 eV above the valence band. Further filled levels lie up to about 0.2 eV above the valence band.", "A learned potential (PET-OMat) gave DFT its first guesses. It also pushed the atoms around this vacancy to look for other minima, and the lowest that it reached in that way led DFT to a higher form. Ten further starting structures for DFT had a new bond or two between the vacancy's anions, or one anion moved into the empty site. One of the first kind gave the lowest form. Also relaxed: W2 from a starting structure with bonded anions, 0.10 eV higher (its largest move is O's 1.84 Å, its shortest new contact is O–O at 1.40 Å and its highest filled level lies about 1.2 eV above the valence band); W2 from a pushed guess, 0.84 eV higher (its largest move is O's 3.19 Å, its shortest new contact is O–O at 1.34 Å and its highest filled level lies about 0.9 eV above the valence band); W1 from a starting structure with bonded anions, 0.91 eV higher (its largest move is O's 1.40 Å, its shortest new contact is O–O at 1.25 Å and its highest filled level lies about 0.7 eV above the valence band); W1 from a pushed guess, 0.94 eV higher; W2 from a starting structure with an anion in the empty site, 0.98 eV higher; W2 from a starting structure with bonded anions, 1.00 eV higher; W1 from a starting structure with an anion in the empty site, 1.03 eV higher; W2 from the undistorted crystal, 2.07 eV higher; W1 from the undistorted crystal, 2.09 eV higher.", "The remaining notes are on the crystal's structure and ground state.", "Another structure of this formula, one built by analogy with a form of ZrMo₂O₈, in space group C2/m, lies 5 meV per atom below the crystal."]}, "run_times": {"this_property": ["The learned potential PET-OMat, relaxations of a supercell with a vacancy (87 atoms, 2 defect positions): 3.8 min on 16 vCPUs (Intel Xeon).", "r²SCAN relaxation in a fixed cell, 16 runs (4 k-points): from 38 s (88 atoms, 7 steps) to 2.5 min (87 atoms, spin-polarised, 14 steps) on 16 vCPUs (AMD EPYC), summing to 22 min.", "r²SCAN single point, 32 runs (87 atoms): from 14 s (4 k-points) to 1.9 min (4 k-points, spin-polarised) on 16 vCPUs (AMD EPYC), summing to 20 min.", "r²SCAN single point, 2 runs (44 atoms): 18 s (2×2×2 k-mesh) and 23 s (16 k-points) on 4 vCPUs (AMD EPYC).", "Together these used 12 vCPU-hours.", "Its runs, timed or not, include those on the perfect crystal, but not any shared ones behind its element's energy."]}}